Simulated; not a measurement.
{"formula": "CaAuAl6", "space_group": "P4/mmm", "property": "orbital make-up of the electronic states", "method": {"name": "r²SCAN, with Löwdin's projections of the states", "program": "our DFT code", "known_error": "In our tests on 61 crystals, our DFT code and VASP agreed within 0.05 eV on a centre and 1 point on a share nine times in ten, but another choice of orbitals often changes a share by 10 to 60% of itself, and typically moves a centre by 0.1 eV, or by 0.3 for an early metal's d and 0.7 for a metal's p."}, "notes": ["Our DFT code projects the states on free atoms' orbitals, made orthogonal by Löwdin's method, and our own script averages over energy, so counts and shares are approximate.", "A shell's centre is the mean energy of the middle 80% of its filled states, over all its element's atoms, and its marks are the means around their 10% and 90% points. Its count includes its share of the bonds, so a formally empty shell has one too.", "Energies are from the Fermi level, and states are counted down to −12 eV, or −17 for Al 3p. A shell may have gaps between its marks, so its centre is a mean and needn't be a level. Weight in a distant band can pull a mark far out, and the centre too.", "Densities of states are of both spins, and are converged to about 5%, except beside narrow peaks and in dips. Those at the Fermi level are averaged over about 0.1 eV, so beside a steep edge they take in its tail.", "The rest of the states lies in shells that aren't named, such as most elements' outer s, or in no orbital, as between the atoms. Most metals' empty p shells aren't projected on, so their neighbours' counts and shares take in part of that weight.", "The empty d shell of Ca is projected on for the shares, and not for the counts.", "The d shell of Ca is wide enough to take in part of the neighbours' states, so its weight at the Fermi level can be too high.", "These states are calculated without spin–orbit coupling, which would split Au 5d."], "values": {"filled_shells": {"Au 5d": {"electrons_per_atom": 9.5, "centre_eV": -6.54, "lower_mark_eV": -7.5, "upper_mark_eV": -5.1}, "Al 3p": {"electrons_per_atom": 2.4, "centre_eV": -3.47, "lower_mark_eV": -7.7, "upper_mark_eV": -0.8}}, "states_at_the_fermi_level_per_eV_per_atom": 0.15, "mean_states_per_eV_per_atom_in_ranges_from_the_fermi_level": {"−1.5 to 0 eV": 0.31, "−0.3 to 0 eV": 0.2, "0 to 0.3 eV": 0.14, "0 to 1.5 eV": 0.37}, "shares_at_the_fermi_level_percent": {"Al 3p": 71, "Ca 3d": 10, "Au 5d": 1, "the rest": 17}, "states_at_the_fermi_level_per_eV_per_atom_of_its_element": {"Ca 3d": 0.12, "Au 5d": 0.016, "Al 3p": 0.15}}, "structure": {"cell": {"a": 4.25, "c": 8.749}, "sites": [["Ca", "1a", 0, 0, 0], ["Au", "1b", 0, 0, 0.5], ["Al", "2h", 0.5, 0.5, 0.1465], ["Al", "4i", 0, 0.5, 0.3272]], "relaxed_in": "r²SCAN", "starting_structure": "a calculated one from the Alexandria database"}, "ground_state": {"method": "r²SCAN", "program": "our DFT code", "energy_above_hull_meV_per_atom": 18, "magnetic_order": "none"}, "notes_on_the_results": {"notes": ["Within 1.5 eV of the Fermi level the density of states, per eV and atom and averaged over about 0.1 eV, is highest (0.71) at +1.25 eV. Within 1.5 eV of the Fermi level it is lowest (0.14) at +0.25 eV."]}, "run_times": {"this_property": ["Our DFT code, r²SCAN single point with density of states, 2 runs (8 atoms, 324 k-points, 2,048-point k-mesh for the density of states): 9 to 13 s each on 16 vCPUs (AMD EPYC).", "Of these, the runs added for the analysis of the shells (methods run: r²SCAN) used 2.4 vCPU-minutes.", "Of these, the runs added for the analysis of the Fermi level (methods run: r²SCAN) used 3.5 vCPU-minutes.", "A calculation may also rest on runs that weren't added for it."]}}